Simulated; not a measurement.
{"formula": "ErCl3", "space_group": "C2/m", "property": "relaxed structure and ground state", "method": {"name": "r²SCAN0", "program": "our DFT code", "in_general": "The crystal is relaxed with density functional theory in our DFT code, a plane-wave PAW code, using r²SCAN0, a hybrid of r²SCAN with a quarter of exact exchange, with spin. DFT starts from a learned potential's guess (PET-MAD or PET-OMat) where that lies near the starting structure, and from the starting structure too where the guess goes far. A few collinear magnetic orders are tried wherever a moment survives, and the relaxation keeps the starting symmetry unless such an order lowers it. All this is at 0 K, for perfectly ordered crystals, without zero-point energy, spin–orbit coupling, a Hubbard U or long-range dispersion forces. Here r²SCAN relaxes each crystal first and searches its magnetic orders. r²SCAN0 then relaxes it again on a coarser k-mesh, and its energy is corrected to the usual mesh by the change that r²SCAN shows between the two. In HSE06, where we tested it, that leaves an error of about 2 meV per atom in an insulator, and up to 20 in a metal. Where both functionals give a crystal no moments and a gap of over 0.15 eV, and r²SCAN shows that the coarser mesh displaces its structure, that is corrected in the same way.", "caveats": ["Holding 4f in the core can leave false steps in formation energy against La and Lu, which keep it in the valence. We haven't measured them in r²SCAN0. A frozen 4f shell overstates the lanthanides' contraction. In our r²SCAN tests against measured cells, insulators' volumes were typically 2% too large with Pr or Nd and 1 to 2% too small with Dy to Tm, against 0.5% too large with Y, La or Lu.", "Our PAW files hold the 4f electrons of Er in the core, as those of a trivalent ion, so its 4f moments and levels are left out unless a method treats that shell by name."]}, "notes": ["Er is calculated as trivalent, with its 4f electrons held in the core, so their moment and levels are left out. Its PAW file is pslibrary's, regenerated by Quantum ESPRESSO 7.5's atomic code with an added f projector that was set by agreement with VASP.", "Holding 4f in the core can leave false steps in formation energy against La and Lu, which keep it in the valence. We haven't measured them in r²SCAN0. A frozen 4f shell overstates the lanthanides' contraction. In our r²SCAN tests against measured cells, insulators' volumes were typically 2% too large with Pr or Nd and 1 to 2% too small with Dy to Tm, against 0.5% too large with Y, La or Lu."], "values": {"volume_Å3_per_atom": 31.16, "density_g_per_cm3": 3.65, "formation_energy_eV_per_atom": -2.685, "band_gap_eV": 7.44, "least_direct_gap_eV": 7.52, "magnetic_order_without_4f_moments": "none"}, "structure": {"cell": {"a": 6.824, "b": 11.788, "c": 6.581, "beta": 109.66}, "sites": [["Er", "4g", 0, 0.1665, 0], ["Cl", "4i", 0.2075, 0, 0.2381], ["Cl", "8j", 0.2408, 0.1829, 0.7654]], "relaxed_in": "r²SCAN0", "starting_structure": "a measured one from the Crystallography Open Database", "before_relaxation": {"space_group": "C2/m", "cell": {"a": 6.804, "b": 11.746, "c": 6.319, "beta": 110.85}, "sites": [["Er", "4g", 0, 0.1662, 0], ["Cl", "4i", 0.2199, 0, 0.2475], ["Cl", "8j", 0.2411, 0.1776, 0.7537]]}}, "measured": ["Measured at an unlisted temperature: a = 6.804 Å, b = 11.746 Å, c = 6.319 Å and β = 110.85° (European Physical Journal B, 2000; COD 6000034). The relaxed volume is 5.6% larger. In the measured cell, the relaxed fractional coordinates put every atom within 0.10 Å of its measured place."], "notes_on_the_results": {"notes": ["Relaxed ErCl₃: space group C2/m, 8 atoms in the primitive cell, 31.16 Å³ per atom, 3.65 g/cm³", "Neighbours: Er has 6 Cl at 2.61 Å [ErCl₆ octahedron, angles 82 to 95°]. Cl1 has 2 Er at 2.61 Å (97° apart). Cl2 has 2 Er at 2.61 Å (98° apart). The shortest Er–Er distance is 3.93 Å.", "The strongest bonds, judged by their lengths, form layers, and the shortest contact between those is Cl–Cl at 3.88 Å.", "DFT ends in this structure both from the starting structure and from a learned potential's guess. Those two relaxations were in r²SCAN, from whose result r²SCAN0 went on.", "Formation energy: −2.685 eV per atom, from hcp Er (space group P6_3/mmc, with weak ferromagnetic 5d moments in r²SCAN0) and Cl₂ molecules.", "Magnetism: no moments. Er's 4f moment is left out, since its 4f electrons are held in the core.", "r²SCAN had relaxed the crystal to 31.13 Å³ per atom.", "Band gap (r²SCAN0): 7.44 eV, indirect, from Γ to the zone-boundary point k = (0, 1, 0). The least direct gap is 7.52 eV, at the zone-boundary point k = (0, 1, 0). On this structure r²SCAN's gap is 5.52 eV, from a point near k = (0, 0.22, 0) to the zone-boundary point k = (0, 1, 0), and its least direct gap is 5.59 eV. Here k is in the reciprocal axes of the conventional cell."]}, "run_times": {"this_calculation": ["Our DFT code, r²SCAN single point, 4 runs (8 atoms): from 3 s (18 k-points) to 7 s (180 k-points) on 4 vCPUs (AMD EPYC), summing to 23 s.", "Our DFT code, r²SCAN relaxation, 4 runs (8 atoms): from 5 s (36 k-points, 2 steps) to 9 s (32 k-points, 7 steps) on 4 vCPUs (AMD EPYC), summing to 25 s.", "Our DFT code, r²SCAN relaxation (8 atoms, 180 k-points, 2 steps): 8 s on 16 vCPUs (Intel Xeon).", "Our DFT code, r²SCAN0 relaxation (8 atoms, 18 k-points, 4 steps): 70 s on 16 vCPUs (Intel Xeon).", "Our DFT code, r²SCAN single point with band energies, 2 runs (8 atoms, 36 k-points): 4 s (bands at 15 k-points) and 9 s (bands at 98 k-points) on 4 vCPUs (AMD EPYC).", "Our DFT code, r²SCAN0 single point with band energies (8 atoms, 3×3×3 k-mesh, bands at 6 k-points): 63 s on 16 vCPUs (Intel Xeon).", "Together these used 42 vCPU-minutes."]}}